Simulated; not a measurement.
{"formula": "Ce3NiPt2InSn2", "space_group": "Amm2", "property": "relaxed structure and formation energy", "method": {"name": "r²SCAN", "program": "dft", "known_error": "On alloys and other crystals with few anions or none in our tests, it missed measured formation enthalpies by 0.05 eV per atom and volumes by 1.5% on average. Its competing phases and elements may have used any of our builds. Put on one zero, their energies agreed within 0.13 meV per atom in nine of ten, but about one magnetic run in fifty ended in another state."}, "notes": ["A learned potential took the relaxation's first steps, and DFT finished it. No distortion of lower symmetry was looked for, except any that an order of spins or orbitals brings, so the crystal may be unstable against one.", "The values with spin–orbit coupling rest on a further run, with no atom moved and the spins started along c. All the others leave it out.", "The hull is built from a list of measured and predicted phases of these elements, in the same method. Most of those were relaxed by a learned potential and then loosely by DFT, which in a few left the potential's cell as it was.", "In our tests the cohesive energies of 22 transition metals missed by 0.4 eV per atom on average, and a compound carries its elements' errors in proportion.", "The states at the Fermi level are averaged over about 0.1 eV.", "A label such as Ce1 counts that element's sites, in the structure's order.", "Our list of phases has no other structure of this formula, so none was compared.", "r²SCAN leaves the 4f electron of trivalent Ce at the Fermi level, which can make an insulator a metal. A partly filled 4f shell has several states in r²SCAN, and a calculation can end in one that is up to 0.1 eV per atom above the lowest. r²SCAN puts grey tin, the reference for Sn, about 0.1 eV per atom too far below white tin, the metal (against the real difference in Mehl et al., arXiv:2010.07168). So a metal's formation energy can be about 0.1 eV too high for each Sn atom, as our fit to measured intermetallics also finds, with a wide scatter. That changes its energy above the hull only where elemental Sn is a competing phase.", "r²SCAN can give a metal moments that are too large, or that the real one lacks, and can choose the wrong order.", "The moment on Ce is the spin alone, without the orbital moment, which opposes the spin and is usually larger."], "caution": "Some of these results are doubtful; see the notes after them.", "values": {"formation_energy_eV_per_atom": -0.964, "energy_above_hull_meV_per_atom": 0, "cohesive_energy_eV_per_atom": 5.06, "band_gap_eV": 0.0, "states_at_fermi_level_per_eV_per_atom": 0.81, "unenhanced_sommerfeld_coefficient_mJ_per_K2_per_mol_of_atoms": 1.91, "density_g_per_cm3": 10.01, "volume_Å3_per_atom": 22.51, "magnetic_order": "antiferromagnetic", "kind_of_order_is_decided_in_this_method": false, "net_moment_μB_per_formula_unit": 0.0, "formation_energy_with_spin_orbit_eV_per_atom": -0.959, "band_gap_with_spin_orbit_eV": 0.0, "states_at_fermi_level_with_spin_orbit_per_eV_per_atom": 1.19, "dimensions_of_bonding": 3, "is_polar": true, "nearest_neighbours_Å": {"Ni–Sn": 2.7, "Ni–In": 2.78, "Pt–In": 2.94, "Ce–Pt": 3.05}, "neighbours": {"Ce1": "4 Pt at 3.05 Å, 1 Ni at 3.07 Å, 2 In at 3.31 Å, 4 Sn at 3.42 Å and 6 Ce (2 at 3.95, 2 at 3.96 and 2 at 4.07 Å)", "Ce2": "4 Pt (2 at 3.05 and 2 at 3.07 Å), 1 Ni at 3.19 Å, 4 Sn (2 at 3.32 and 2 at 3.40 Å), 2 In at 3.41 Å and 6 Ce (3 at 3.95, 1 at 3.96 and 2 at 4.07 Å)", "Ni": "4 Sn at 2.70 Å, 2 In at 2.78 Å and 3 Ce (1 at 3.07 and 2 at 3.19 Å)", "Pt": "1 In at 2.94 Å, 2 Sn at 2.96 Å and 6 Ce (4 at 3.05 and 2 at 3.07 Å)", "In": "2 Ni at 2.78 Å, 2 Pt at 2.94 Å, 2 Sn at 3.14 Å and 6 Ce (2 at 3.31 and 4 at 3.41 Å)", "Sn": "2 Ni at 2.70 Å, 2 Pt at 2.96 Å, 1 In at 3.14 Å, 1 Sn at 3.14 Å and 6 Ce (2 at 3.32, 2 at 3.40 and 2 at 3.42 Å)"}, "lowest_mixture_of_other_formulas": [{"formula": "Ce3NiPt2Sn3", "space_group": "P-62m", "share_of_atoms": 0.5, "formation_energy_eV_per_atom": -0.978, "structure_is_by_analogy": true}, {"formula": "CePtIn", "space_group": "P-62m", "share_of_atoms": 0.333, "formation_energy_eV_per_atom": -1.064, "structure_is_from": "the Materials Project"}, {"formula": "CeNiSn", "space_group": "F-43m", "share_of_atoms": 0.167, "formation_energy_eV_per_atom": -0.653, "structure_is_by_analogy": true}], "energy_above_that_mixture_meV_per_atom": -11}, "structure": {"cell": {"a": 4.068, "b": 13.139, "c": 7.582}, "sites": [["Ce", "2a", 0, 0, 0], ["Ce", "4d", 0, 0.2074, 0.3769], ["Ni", "2a", 0, 0, 0.5955], ["Pt", "4e", 0.5, 0.1658, 0.0852], ["In", "2b", 0.5, 0, 0.345], ["Sn", "4e", 0.5, 0.1196, 0.703]], "relaxed_in": "r²SCAN", "before_relaxation": {"source": "a calculated one from the Open Quantum Materials Database", "space_group": "Amm2", "cell": {"a": 4.132, "b": 13.331, "c": 7.717}, "sites": [["Ce", "2a", 0, 0, 0], ["Ce", "4d", 0, 0.2056, 0.3814], ["Ni", "2a", 0, 0, 0.5951], ["Pt", "4e", 0.5, 0.1666, 0.0878], ["In", "2b", 0.5, 0, 0.3453], ["Sn", "4e", 0.5, 0.12, 0.7065]]}}, "notes_on_the_results": {"notes": ["The formation energy is relative to fcc Ce, ferromagnetic fcc Ni, fcc Pt, tetragonal In and grey Sn.", "The magnetic order is undecided, since the lowest states are too close to rank with confidence.", "Spin–orbit coupling's change in the states at the Fermi level is so large that it may come from a sharp peak in the density of states, and is then unreliable."]}, "run_times": {"relaxation_and_ground_state": ["The learned potential PET-OMat, first guess at the structure, which DFT may not use (9 atoms): 10 s on 4 vCPUs (AMD EPYC).", "r²SCAN single point, 5 runs (9 atoms): from 27 s (168 k-points, light settings) to 79 s (192 k-points, spin-polarised, light settings) on 4 vCPUs (Intel Xeon), summing to 4.7 min.", "r²SCAN single point, 7 runs (spin-polarised): from 20 s (9 atoms, 168 k-points, light settings) to 4.7 min (9 atoms, 480 k-points) on 16 vCPUs (Intel Xeon), summing to 8.9 min.", "r²SCAN relaxation (9 atoms, 180 k-points, spin-polarised, 5 steps): 32 s on 16 vCPUs (Intel Xeon).", "r²SCAN single point, 2 runs (9 atoms, spin-polarised, light settings): 6.9 min (150 k-points) and 8.2 min (168 k-points) on 4 vCPUs (Intel Xeon).", "r²SCAN single point, 6 runs (spin-polarised): from 1.9 min (18 atoms, 75 k-points, light settings) to 23 min (9 atoms, 480 k-points) on 16 vCPUs (Intel Xeon), summing to 46 min.", "r²SCAN relaxation, with its SCF unconverged (9 atoms, 480 k-points, spin-polarised): 11 min on 16 vCPUs (Intel Xeon).", "r²SCAN relaxation (9 atoms, 480 k-points, spin-polarised, 5 steps): 24 min on 32 vCPUs (Intel Xeon).", "r²SCAN single point with band energies (18 atoms, 240 k-points, bands at 122 k-points, spin-polarised): 3.1 min on 16 vCPUs (Intel Xeon).", "r²SCAN single point with density of states (18 atoms, 48 k-points, 384-point k-mesh for the density of states, spin-polarised): 7.7 min on 16 vCPUs (Intel Xeon).", "r²SCAN+SOC single point with density of states (18 atoms, 48 k-points, 384-point k-mesh for the density of states): 3.8 min on 16 vCPUs (Intel Xeon).", "Together these used 36 vCPU-hours."]}}